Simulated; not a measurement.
{"formula": "Sr3TeSe2", "space_group": "P-3m1", "property": "band gap under pressure", "method": {"name": "r²SCAN+rVV10, from cells of slightly less and more volume with the shape and atoms relaxed, at 0 K", "program": "dft", "known_error": "In our tests of r²SCAN on nine mostly stiff crystals without moments, the gap's dE/d ln V was on average 1.0 eV from the measured one and its dE/dP 7 meV per GPa, though a soft crystal's error per GPa can be many times that."}, "notes": ["The slopes leave out spin–orbit coupling, which can change them.", "The remaining notes are on the crystal's structure and ground state.", "The gap in r²SCAN+rVV10 is typically 20 to 30% too narrow, by our tests.", "With spin–orbit coupling a gap in r²SCAN+rVV10 is usually too narrow, so it needn't be nearer the real one than the gap without."], "values": {"gap_slope_with_pressure_meV_per_GPa": -60.4, "gap_slope_with_log_volume_eV": 2.59, "least_direct_gap_slope_with_log_volume_eV": 1.91, "hydrostatic_bulk_modulus_GPa": 42.9}, "structure": {"cell": {"a": 4.51, "c": 11.07}, "sites": [["Sr", "1a", 0, 0, 0], ["Sr", "2d", "1/3", "2/3", 0.3195], ["Te", "1b", 0, 0, 0.5], ["Se", "2d", "1/3", "2/3", 0.8403]], "relaxed_in": "r²SCAN+rVV10", "starting_structure": "a calculated one from the Open Quantum Materials Database"}, "ground_state": {"method": "r²SCAN+rVV10", "program": "dft", "energy_above_hull_meV_per_atom": 15, "band_gap_eV": 2.12, "band_gap_with_spin_orbit_eV": 1.88, "magnetic_order": "none"}, "notes_on_the_results": {"notes": ["With 2% less and more volume (steps of 0.02 in ln V), and the shape and atoms relaxed, the pressure changes by +0.89 and −0.82 GPa, which is a bulk modulus of 42.9 GPa. Each 1% of volume changes a by 0.34% and c by 0.33%.", "The r²SCAN+rVV10 gap changes by −53 meV when squeezed and by +51 meV when stretched, so dE/d ln V is 2.59 eV and dE/dP is −60.4 meV per GPa.", "The least direct gap changes by −39 meV when squeezed and by +37 meV when stretched, so its dE/d ln V is 1.91 eV and its dE/dP is −44.7 meV per GPa."]}, "run_times": {"this_property": ["r²SCAN+rVV10 relaxation in a fixed cell, 5 runs (6 atoms, 243 k-points): from 6 s (1 step) to 8 s (3 steps) on 16 vCPUs (AMD EPYC), summing to 36 s.", "r²SCAN+rVV10 single point with band energies, 3 runs (6 atoms, bands at 34 k-points): from 10 s (75 k-points) to 10 s (50 k-points) on 4 vCPUs (AMD EPYC), summing to 30 s.", "Together these used 12 vCPU-minutes."]}}